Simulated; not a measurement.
{"material": "Rh₃Se₈ on ZnO(10-10)", "family": "contacts to zinc oxide and gallium oxide", "design": {"semiconductor": "ZnO", "face": "(10-10)", "contact": "Rh3Se8"}, "name": "Rh₃Se₈ on ZnO(10-10)", "semiconductor": "ZnO", "semiconductor_face": "(10-10)", "contact": "Rh3Se8", "contact_structure": "relaxed from COD 9008145", "contact_space_group": "R-3", "spin": "none, so any magnetic order is left out", "terminating_element": null, "segregated_element": null, "method": "Periodic cells of alternating semiconductor and contact, each with two interfaces and its own orientation of the contact, which takes the strain. The learned potential PET-MAD chose each cell's endings and arrangement. Our DFT code then relaxed all but the semiconductor's middle in r²SCAN (PAW, 480 eV). A barrier joins r²SCAN's Fermi level to the bulk's HSE06 band edges through the electrostatic potential in that middle, with spin–orbit coupling in the valence edge. It and the interface energy are means of the cell's two interfaces. The interface energy is against the bulk semiconductor and the strained contact, whose strain energy is the learned potential's, at the chemical potentials given, which are in the middle of any range that is left free, and against the pure element for any added atoms. That with no reservoir has each cell at the potentials that favour it least, of those that the two crystals allow. A relaxation has settled once its forces are under 0.12 eV/Å and the next step promises under 0.03 eV, or once they are under 0.35 eV/Å and two steps have gained under 0.03 eV.", "check_against_measurements": {"summary": "This method failed its comparison with measurements on such contacts. Against published electron barriers of 28 contacts on ZnO and β-Ga₂O₃, it was 0.57 eV off (root mean square), and 0.28 eV too low on average. The difference between two contacts was 0.75 eV off, which is worse than the 0.25 eV of predicting none, as it makes barriers vary with the metal far more than measured ones do. Compounds and interface energies are unchecked. That comparison came before the search was made to favour stoichiometric faces, and a rerun of most of its cases was still worse than predicting none. The calculated gaps of ZnO and β-Ga₂O₃ are only 2.50 and 4.19 eV, against a measured 3.35 (as quoted in Allen's thesis, University of Canterbury, 2008) and 4.88 (as quoted by Mock et al., Physical Review B 96, 245205, 2017), so hole barriers are probably too low. So these values are this method's, and aren't known to be a real contact's.", "properties": {}}, "notes": ["with one cell, the barrier is that of the arrangement found, and another search could give a different one", "every interface is clean and at 0 K; the search lets the outer 3 to 4 Å of each crystal mix, which for a reactive metal can take up most or all of the contact, as that may be only 11 Å thick", "the search is short and can miss the lowest arrangement, and the barriers have no image lowering or band bending", "the k-mesh is shifted to leave out the zone's centre, so states at a band's very edge aren't sampled; a negative barrier means that the Fermi level lies in the band, and its size is rough", "VASP supplied the band edges' small steps from the k-mesh to the true extrema, and the spin–orbit shift", "in choosing the cells, any more or less O than a stoichiometric face has was priced at whichever end of the semiconductor's range of chemical potentials favours it least"], "caution": "Some of these results are doubtful; see the notes after them.", "electron_barrier_eV": 0.02, "hole_barrier_eV": 2.48, "hse06_band_gap_eV": 2.5, "interface_energy_J_per_m2": 1.14, "interface_energy_with_no_reservoir_J_per_m2": 1.15, "values_are": "means over the cells", "cells_without_a_result": 0, "barrier_standard_error_eV": 0.33, "barrier_standard_error_is": "from the difference between a cell's two interfaces", "chemical_potentials_against_the_elements_eV": {"Zn": -1.64, "O": -1.64, "Rh": -0.84, "Se": -0.31}, "cells": [{"contact_face": "(11-20)", "contact_strains_percent": [5.7, -5.7], "area_angstrom2": 50.8, "formula": "O48Rh10Se27Zn48", "electron_barrier_eV": 0.02, "hole_barrier_eV": 2.48, "interface_energy_J_per_m2": 1.14, "rough_electron_barriers_at_the_semiconductors_upper_and_lower_faces_from_the_field_in_its_middle_eV": [0.35, -0.3], "k_mesh": [4, 4, 1], "largest_force_eV_per_angstrom": 0.093, "relaxation_settled": true, "thickest_mixed_layer_angstrom": 0.0, "contact_atoms": 37, "contact_atoms_over_3.6_angstrom_from_the_semiconductors": 26, "structure_from_the_learned_potential": {"lattice_angstrom": [[-3.239, 5.226, 0.0], [-6.478, -5.226, 0.0], [-2.7, 0.167, 37.66]], "species": ["Se", "Se", "Rh", "Se", "Rh", "Se", "Se", "Rh", "Se", "Se", "Se", "O", "Zn", "O", "O", "Zn", "Zn", "Zn", "O", "O", "Zn", "O", "Zn", "O", "Zn", "O", "O", "Zn", "Zn", "O", "O", "O", "Zn", "Zn", "Zn", "Zn", "O", "Zn", "O", "Zn", "O", "Zn", "O", "Zn", "O", "Zn", "O", "Zn", "O", "Zn", "O", "Zn", "O", "Zn", "O", "Zn", "O", "Zn", "O", "Zn", "O", "Zn", "O", "Zn", "O", "Zn", "O", "Zn", "O", "Zn", "O", "Zn", "O", "Zn", "O", "Zn", "O", "Zn", "O", "Zn", "O", "Zn", "O", "Zn", "Zn", "Zn", "O", "O", "O", "Zn", "Zn", "Zn", "O", "O", "O", "O", "O", "Zn", "O", "Zn", "Zn", "Zn", "Zn", "Zn", "O", "O", "O", "Se", "Se", "Rh", "Se", "Se", "Se", "Rh", "Rh", "Se", "Se", "Se", "Se", "Se", "Rh", "Se", "Se", "Se", "Rh", "Rh", "Se", "Se", "Se", "Se", "Se", "Rh", "Se"], "cartesian_positions_angstrom": [[-4.067, -0.156, -15.484], [-6.479, -2.212, -14.759], [-8.542, -0.758, -14.668], [-0.864, 0.717, -14.595], [-5.262, 1.798, -14.607], [-3.252, -1.438, -13.51], [-3.551, 3.036, -13.3], [-5.469, -2.173, -12.585], [-5.711, 0.35, -12.567], [-8.098, 0.605, -12.533], [-7.752, -3.078, -11.817], [-4.88, -1.986, -10.371], [-1.598, 0.001, -10.285], [-8.054, -2.114, -10.186], [-4.876, 3.337, -10.233], [-8.107, -0.105, -10.158], [-4.886, -0.049, -10.15], [-6.469, 2.628, -9.454], [-3.258, 0.631, -9.381], [-6.441, -4.652, -9.279], [-3.383, 2.596, -9.331], [-6.517, 0.617, -9.309], [-6.312, -2.689, -9.244], [-3.26, -2.007, -7.528], [-3.234, -0.032, -7.476], [-3.227, 3.206, -7.47], [-6.471, -1.981, -7.455], [-3.243, 5.172, -7.393], [-6.486, 0.004, -7.41], [-1.632, 0.608, -6.543], [-4.845, 0.625, -6.553], [-8.105, 0.629, -6.518], [-4.882, 2.61, -6.553], [-1.618, 2.586, -6.526], [-4.837, -2.614, -6.516], [-4.855, 0.013, -4.661], [-4.857, -1.968, -4.672], [-1.623, -0.003, -4.65], [-4.86, 3.242, -4.692], [-8.097, -0.005, -4.639], [-8.096, -1.983, -4.679], [-6.478, -2.605, -3.74], [-6.478, -4.585, -3.74], [-3.239, -2.605, -3.74], [-6.478, 0.64, -3.74], [-3.239, 2.62, -3.74], [-3.239, 0.64, -3.74], [-3.239, 0.008, -1.87], [-3.239, -1.973, -1.87], [-6.478, -5.218, -1.87], [-3.239, 3.253, -1.87], [-6.478, 0.008, -1.87], [-6.478, -1.973, -1.87], [-4.858, -2.605, -0.935], [-8.097, 0.64, -0.935], [-4.858, 2.62, -0.935], [-4.858, 0.64, -0.935], [-8.097, -2.605, -0.935], [-1.619, 0.64, -0.935], [-1.619, 0.008, 0.935], [-4.858, 3.253, 0.935], [-8.097, 0.008, 0.935], [-8.097, -1.973, 0.935], [-4.858, 0.008, 0.935], [-4.858, -1.973, 0.935], [-3.239, -2.605, 1.87], [-6.478, 0.64, 1.87], [-3.239, 2.62, 1.87], [-3.239, 0.64, 1.87], [-6.478, -2.605, 1.87], [-6.478, -4.585, 1.87], [-6.478, -5.218, 3.74], [-3.239, 3.253, 3.74], [-6.478, 0.008, 3.74], [-6.478, -1.973, 3.74], [-3.239, 0.008, 3.74], [-3.239, -1.973, 3.74], [-4.858, 2.62, 4.654], [-4.858, 0.642, 4.664], [-8.094, -2.607, 4.662], [-1.621, 0.638, 4.678], [-4.861, -2.621, 4.645], [-8.096, 0.628, 4.682], [-4.858, -0.001, 6.527], [-8.099, 0.012, 6.565], [-1.624, 0.021, 6.558], [-4.864, -1.98, 6.511], [-4.86, 3.26, 6.524], [-8.076, -1.975, 6.539], [-6.488, 2.587, 7.388], [-3.233, 2.617, 7.398], [-6.456, -2.629, 7.444], [-3.261, 0.646, 7.476], [-6.482, -4.596, 7.488], [-6.457, 0.62, 7.481], [-3.277, -1.962, 9.252], [-3.203, 3.253, 9.305], [-3.267, 0.011, 9.37], [-6.44, -1.976, 9.356], [-6.489, -0.003, 9.388], [-3.24, 5.244, 9.439], [-4.866, 2.606, 9.984], [-1.587, 2.461, 9.996], [-4.838, -2.743, 10.175], [-8.082, 0.611, 10.204], [-1.661, 0.616, 10.217], [-4.88, 0.684, 10.316], [-5.132, 3.132, 12.453], [-4.303, -1.813, 12.463], [-4.7, 0.642, 12.506], [-6.552, -4.326, 13.189], [-6.867, 0.026, 13.423], [-2.669, 3.102, 14.424], [-1.484, -0.658, 14.523], [-4.767, -3.213, 14.525], [-3.557, 0.805, 14.568], [-5.999, -1.282, 15.398], [-5.951, 2.765, 15.691], [-8.4, 0.687, 16.608], [-1.09, 0.67, 16.603], [-7.996, -1.956, 16.613], [-3.583, -1.386, 17.623], [-3.584, 2.603, 17.817], [-5.951, 0.505, 18.768], [-4.752, -3.249, 18.767], [-1.521, -0.625, 18.766], [-6.808, -1.797, 18.782], [-2.714, 1.358, 19.719], [-9.161, 0.122, 19.909], [-5.188, 3.31, 20.912], [-4.355, -1.945, 20.939], [-4.773, 0.676, 20.936], [-6.774, -4.002, 21.838]]}, "structure_relaxed_in_r2scan": {"lattice_angstrom": [[-3.239, 5.226, 0.0], [-6.478, -5.226, 0.0], [-2.642, 0.179, 37.745]], "species": ["Se", "Se", "Rh", "Se", "Rh", "Se", "Se", "Rh", "Se", "Se", "Se", "O", "Zn", "O", "O", "Zn", "Zn", "Zn", "O", "O", "Zn", "O", "Zn", "O", "Zn", "O", "O", "Zn", "Zn", "O", "O", "O", "Zn", "Zn", "Zn", "Zn", "O", "Zn", "O", "Zn", "O", "Zn", "O", "Zn", "O", "Zn", "O", "Zn", "O", "Zn", "O", "Zn", "O", "Zn", "O", "Zn", "O", "Zn", "O", "Zn", "O", "Zn", "O", "Zn", "O", "Zn", "O", "Zn", "O", "Zn", "O", "Zn", "O", "Zn", "O", "Zn", "O", "Zn", "O", "Zn", "O", "Zn", "O", "Zn", "Zn", "Zn", "O", "O", "O", "Zn", "Zn", "Zn", "O", "O", "O", "O", "O", "Zn", "O", "Zn", "Zn", "Zn", "Zn", "Zn", "O", "O", "O", "Se", "Se", "Rh", "Se", "Se", "Se", "Rh", "Rh", "Se", "Se", "Se", "Se", "Se", "Rh", "Se", "Se", "Se", "Rh", "Rh", "Se", "Se", "Se", "Se", "Se", "Rh", "Se"], "cartesian_positions_angstrom": [[-4.125, -0.156, -15.528], [-6.538, -2.237, -14.726], [-8.611, -0.774, -14.688], [-0.924, 0.715, -14.628], [-5.324, 1.782, -14.661], [-3.285, -1.461, -13.58], [-3.612, 2.998, -13.362], [-5.501, -2.19, -12.554], [-5.734, 0.325, -12.613], [-8.133, 0.608, -12.545], [-7.762, -3.051, -11.755], [-4.864, -1.959, -10.393], [-1.557, 0.056, -10.297], [-8.022, -2.082, -10.14], [-4.847, 3.396, -10.194], [-8.097, -0.07, -10.183], [-4.872, -0.001, -10.217], [-6.449, 2.656, -9.479], [-3.252, 0.654, -9.392], [-6.404, -4.621, -9.246], [-3.36, 2.62, -9.323], [-6.497, 0.642, -9.326], [-6.272, -2.664, -9.231], [-3.255, -1.996, -7.529], [-3.227, -0.019, -7.504], [-3.216, 3.215, -7.448], [-6.456, -1.961, -7.438], [-3.227, 5.18, -7.39], [-6.477, 0.025, -7.437], [-1.627, 0.612, -6.542], [-4.836, 0.634, -6.556], [-8.088, 0.641, -6.509], [-4.878, 2.617, -6.56], [-1.602, 2.587, -6.528], [-4.825, -2.605, -6.514], [-4.855, 0.018, -4.672], [-4.856, -1.963, -4.664], [-1.624, -0.003, -4.657], [-4.861, 3.243, -4.688], [-8.095, -0.005, -4.644], [-8.095, -1.982, -4.673], [-6.478, -2.605, -3.74], [-6.478, -4.585, -3.74], [-3.239, -2.605, -3.74], [-6.478, 0.64, -3.74], [-3.239, 2.62, -3.74], [-3.239, 0.64, -3.74], [-3.239, 0.008, -1.87], [-3.239, -1.973, -1.87], [-6.478, -5.218, -1.87], [-3.239, 3.253, -1.87], [-6.478, 0.008, -1.87], [-6.478, -1.973, -1.87], [-4.858, -2.605, -0.935], [-8.097, 0.64, -0.935], [-4.858, 2.62, -0.935], [-4.858, 0.64, -0.935], [-8.097, -2.605, -0.935], [-1.619, 0.64, -0.935], [-1.619, 0.008, 0.935], [-4.858, 3.253, 0.935], [-8.097, 0.008, 0.935], [-8.097, -1.973, 0.935], [-4.858, 0.008, 0.935], [-4.858, -1.973, 0.935], [-3.239, -2.605, 1.87], [-6.478, 0.64, 1.87], [-3.239, 2.62, 1.87], [-3.239, 0.64, 1.87], [-6.478, -2.605, 1.87], [-6.478, -4.585, 1.87], [-6.478, -5.218, 3.74], [-3.239, 3.253, 3.74], [-6.478, 0.008, 3.74], [-6.478, -1.973, 3.74], [-3.239, 0.008, 3.74], [-3.239, -1.973, 3.74], [-4.859, 2.621, 4.658], [-4.858, 0.644, 4.657], [-8.094, -2.609, 4.666], [-1.622, 0.639, 4.673], [-4.861, -2.623, 4.649], [-8.096, 0.628, 4.676], [-4.864, -0.002, 6.523], [-8.108, 0.01, 6.566], [-1.633, 0.025, 6.563], [-4.869, -1.978, 6.507], [-4.871, 3.266, 6.52], [-8.082, -1.974, 6.536], [-6.496, 2.588, 7.396], [-3.245, 2.62, 7.395], [-6.458, -2.626, 7.447], [-3.272, 0.65, 7.469], [-6.489, -4.592, 7.478], [-6.464, 0.621, 7.468], [-3.288, -1.96, 9.252], [-3.221, 3.266, 9.291], [-3.29, 0.008, 9.371], [-6.448, -1.972, 9.351], [-6.499, 0.004, 9.382], [-3.253, 5.255, 9.444], [-4.877, 2.618, 9.996], [-1.605, 2.465, 9.959], [-4.849, -2.728, 10.194], [-8.09, 0.622, 10.196], [-1.682, 0.628, 10.203], [-4.9, 0.689, 10.322], [-5.106, 3.138, 12.462], [-4.28, -1.81, 12.47], [-4.665, 0.66, 12.492], [-6.51, -4.367, 13.188], [-6.844, 0.073, 13.439], [-2.664, 3.082, 14.46], [-1.46, -0.648, 14.529], [-4.763, -3.195, 14.52], [-3.535, 0.811, 14.58], [-6.003, -1.277, 15.378], [-5.947, 2.778, 15.71], [-8.394, 0.698, 16.62], [-1.075, 0.677, 16.624], [-7.983, -1.946, 16.616], [-3.589, -1.375, 17.647], [-3.576, 2.62, 17.862], [-5.948, 0.523, 18.818], [-4.749, -3.234, 18.8], [-1.522, -0.614, 18.793], [-6.797, -1.769, 18.789], [-2.707, 1.368, 19.735], [-9.166, 0.132, 19.943], [-5.183, 3.322, 20.96], [-4.352, -1.944, 20.978], [-4.77, 0.694, 20.984], [-6.786, -4.015, 21.89]]}}], "notes_on_the_results": {"notes": ["at electron barriers under 0.37 eV the Fermi level is inside r²SCAN's own conduction band, whose electrons may hold the barrier up"]}, "run_times": ["structure search with the learned potential PET-MAD (133 atoms): 594 s on 16 vCPUs (AMD EPYC).", "r²SCAN relaxation in our DFT code (133 atoms): 159 s on 16 vCPUs (Intel Xeon).", "r²SCAN single point in our DFT code (133 atoms): 689 s on 16 vCPUs (Intel Xeon)."]}